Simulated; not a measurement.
{"material": "Sn(100) on MoB(112) (α-MoB structure)", "family": "metal films on borides", "design": {"metal": "Sn(100)", "substrate": "MoB(112)"}, "interface": "Sn(100) on MoB(112) (α-MoB structure)", "metal_structure": "β-tin", "model": "A clean film on a clean face, at 0 K. It is strained to a common cell with at least six of its atoms to a layer, and never to a smaller one or a multiple of that, even where the two lattices match, so it usually meets the face at many different sites. The work of adhesion is the work to part them, or twice the metal's surface energy if that is less. The contact angle follows from it by the Young–Dupré equation.", "method": "r²SCAN+rVV10 with PAW at 450 eV, in the DFT code. The learned potential PET-MAD searched for the face's reconstruction and the film's placing, and DFT relaxed the lowest that it found, with the ceramic's lower half held and the film's outer layers rigid. There is no dipole correction. Each material's crystal and surface energy, and an insulator's band edges, were calculated once beforehand, and aren't among this design's timed runs.", "check_against_measurements": {"summary": "The work of adhesion was compared with published wetting, mostly read at second hand (Samsonov 1973, Passerone 2006 and 2007, and others). Nearly all is of liquid drops, whose works were divided by 0.78, the median ratio of the liquids' measured tensions to the calculated surface energies. On 18 pairs, changes were 1.21 J/m² off, against 1.36 for predicting none. All 18 were calculated to wet fully, though 13 were measured at over 90°, perhaps on oxidised faces. Each value is then twice the metal's surface energy, whatever the substrate. With one disputed pair, Cu on TiB₂, the method is no better than predicting no change. The height is unchecked. Those pairs are all on TiB₂, ZrB₂ and HfB₂, so the other borides are unchecked, as are films of Sb, Bi and compounds.", "properties": {"work of adhesion": {"bar": "missed, with an error in a change of 1.21 J/m² where at most 0.45 was allowed, and 55% of signs right where 80% were needed", "least_change_taken_as_resolved": "1.3 J/m²"}}}, "work_of_adhesion_J_per_m2": 1.19, "work_to_part_J_per_m2": 2.05, "work_to_part_before_sides_relax_J_per_m2": 2.54, "work_to_part_by_PET_MAD_J_per_m2": 1.67, "given_back_as_sides_relax_J_per_m2": {"film": 0.15, "ceramic": 0.34}, "contact_angle_degrees": 0, "metal_surface_energy_J_per_m2": 0.59, "ceramic_surface_energy_mean_of_both_faces_J_per_m2": 3.06, "first_layer_above_highest_ceramic_atom_angstrom": 2.01, "first_layer_to_nearest_ceramic_atom": {"Sn–B": {"least_angstrom": 2.36, "mean_angstrom": 2.57, "film_atoms": 8, "film_atoms_near_the_least": 7, "near_means_within_angstrom": 0.35}, "Sn–Mo": {"least_angstrom": 2.8, "mean_angstrom": 2.88, "film_atoms": 8, "film_atoms_near_the_least": 8, "near_means_within_angstrom": 0.35}}, "in_the_top_angstrom_of_a_cell_of_the_bare_face": "4 B and 4 Mo", "area_angstrom2": 77.0, "film_principal_strains": [0.0575, -0.017], "angle_as_laid_between_film_shortest_in_plane_bond_and_face_shortest_repeat_degrees": 30.8, "k_mesh": [3, 3, 1], "crystals": ["MoB is indexed in I41/amd, with a = 3.111 Å, c = 16.931 Å, as DFT relaxed it. It started from the Crystallography Open Database's entry 9008953, which PET-MAD relaxed first."], "structure_relaxed_by_PET_MAD": {"cell_angstrom": [[0.0, 8.747, 0.0], [-8.8, 0.0, 0.0], [0.0, 0.0, 29.177]], "elements": ["B", "B", "B", "B", "Mo", "Mo", "Mo", "Mo", "Mo", "Mo", "Mo", "Mo", "B", "B", "B", "B", "B", "B", "B", "B", "Mo", "Mo", "Mo", "Mo", "Mo", "Mo", "Mo", "Mo", "B", "B", "B", "B", "B", "B", "B", "B", "Mo", "Mo", "Mo", "Mo", "Mo", "Mo", "Mo", "Mo", "B", "B", "B", "B", "B", "B", "B", "B", "Mo", "Mo", "Mo", "Mo", "Mo", "Mo", "Mo", "Mo", "B", "B", "B", "B", "Sn", "Sn", "Sn", "Sn", "Sn", "Sn", "Sn", "Sn", "Sn", "Sn", "Sn", "Sn", "Sn", "Sn", "Sn", "Sn", "Sn", "Sn", "Sn", "Sn", "Sn", "Sn", "Sn", "Sn", "Sn", "Sn", "Sn", "Sn", "Sn", "Sn", "Sn", "Sn"], "positions_angstrom": [[-1.114, 6.449, 5.5], [-5.514, 6.449, 5.5], [-4.388, 2.076, 5.5], [-8.788, 2.076, 5.5], [-2.19, 2.667, 5.799], [-6.59, 2.667, 5.799], [-3.31, 7.04, 5.798], [-7.711, 7.04, 5.798], [-1.107, 0.04, 6.126], [-5.507, 0.04, 6.126], [-4.393, 4.414, 6.125], [-8.794, 4.414, 6.125], [-2.172, 5.077, 5.868], [-6.572, 5.077, 5.868], [-3.328, 0.704, 5.869], [-7.728, 0.704, 5.869], [-3.306, 5.819, 7.602], [-7.706, 5.819, 7.602], [-2.195, 1.445, 7.602], [-6.595, 1.445, 7.602], [-4.374, 2.12, 7.812], [-8.774, 2.12, 7.812], [-1.127, 6.493, 7.812], [-5.528, 6.493, 7.812], [-3.3, 8.232, 8.207], [-7.7, 8.232, 8.207], [-2.2, 3.859, 8.207], [-6.6, 3.859, 8.207], [-4.4, 4.54, 8.384], [0.0, 4.54, 8.384], [-1.1, 0.167, 8.384], [-5.5, 0.167, 8.384], [-1.104, 5.255, 9.747], [-5.504, 5.255, 9.748], [-4.395, 0.887, 9.75], [0.006, 0.887, 9.751], [-2.192, 1.578, 9.938], [-6.592, 1.578, 9.94], [-3.304, 5.944, 9.928], [-7.704, 5.944, 9.928], [-1.097, 7.668, 10.324], [-5.498, 7.668, 10.324], [-4.396, 3.289, 10.328], [-8.797, 3.29, 10.328], [-2.204, 3.983, 10.549], [-6.604, 3.982, 10.551], [-3.291, 8.364, 10.531], [-7.691, 8.365, 10.533], [-3.309, 4.716, 11.95], [-7.708, 4.72, 11.953], [-2.178, 0.339, 11.935], [-6.577, 0.341, 11.94], [-4.387, 1.047, 12.018], [-8.791, 1.048, 12.02], [-1.097, 5.435, 12.01], [-5.496, 5.435, 12.009], [-3.301, 7.136, 12.423], [-7.702, 7.133, 12.43], [-2.183, 2.775, 12.482], [-6.587, 2.776, 12.487], [-4.381, 3.44, 12.555], [-8.78, 3.446, 12.551], [-1.106, 7.787, 12.574], [-5.505, 7.784, 12.576], [-2.619, 4.833, 14.539], [-4.657, 2.462, 14.744], [-9.241, 6.76, 14.808], [-6.967, 9.123, 14.483], [-4.814, 6.848, 14.834], [-6.943, 4.868, 14.558], [-2.504, 9.142, 14.474], [-9.015, 2.536, 14.748], [-4.507, 7.076, 17.892], [-6.724, 4.867, 17.838], [-2.295, 0.515, 17.858], [-8.904, 2.68, 17.874], [-2.39, 4.785, 17.81], [-4.572, 2.629, 17.834], [-8.982, 7.023, 17.838], [-6.772, 9.17, 17.821], [-3.059, 4.124, 20.744], [-5.259, 1.937, 20.744], [-9.659, 6.311, 20.744], [-7.459, 8.498, 20.744], [-5.809, 5.764, 20.744], [-8.009, 3.577, 20.744], [-3.609, 7.951, 20.744], [-10.209, 1.391, 20.744], [-4.159, 7.404, 23.677], [-6.359, 5.218, 23.677], [-1.959, 0.844, 23.677], [-8.559, 3.031, 23.677], [-2.509, 4.671, 23.677], [-4.709, 2.484, 23.677], [-9.109, 6.858, 23.677], [-6.909, 9.044, 23.677]]}, "structure_relaxed_by_DFT": {"cell_angstrom": [[0.0, 8.747, 0.0], [-8.8, 0.0, 0.0], [0.0, 0.0, 29.177]], "elements": ["B", "B", "B", "B", "Mo", "Mo", "Mo", "Mo", "Mo", "Mo", "Mo", "Mo", "B", "B", "B", "B", "B", "B", "B", "B", "Mo", "Mo", "Mo", "Mo", "Mo", "Mo", "Mo", "Mo", "B", "B", "B", "B", "B", "B", "B", "B", "Mo", "Mo", "Mo", "Mo", "Mo", "Mo", "Mo", "Mo", "B", "B", "B", "B", "B", "B", "B", "B", "Mo", "Mo", "Mo", "Mo", "Mo", "Mo", "Mo", "Mo", "B", "B", "B", "B", "Sn", "Sn", "Sn", "Sn", "Sn", "Sn", "Sn", "Sn", "Sn", "Sn", "Sn", "Sn", "Sn", "Sn", "Sn", "Sn", "Sn", "Sn", "Sn", "Sn", "Sn", "Sn", "Sn", "Sn", "Sn", "Sn", "Sn", "Sn", "Sn", "Sn", "Sn", "Sn"], "positions_angstrom": [[-1.114, 6.449, 5.5], [-5.514, 6.449, 5.5], [-4.388, 2.076, 5.5], [-8.788, 2.076, 5.5], [-2.19, 2.667, 5.799], [-6.59, 2.667, 5.799], [-3.31, 7.04, 5.798], [-7.711, 7.04, 5.798], [-1.107, 0.04, 6.126], [-5.507, 0.04, 6.126], [-4.393, 4.414, 6.125], [-8.794, 4.414, 6.125], [-2.172, 5.077, 5.868], [-6.572, 5.077, 5.868], [-3.328, 0.704, 5.869], [-7.728, 0.704, 5.869], [-3.306, 5.819, 7.602], [-7.706, 5.819, 7.602], [-2.195, 1.445, 7.602], [-6.595, 1.445, 7.602], [-4.374, 2.12, 7.812], [-8.774, 2.12, 7.812], [-1.127, 6.493, 7.812], [-5.528, 6.493, 7.812], [-3.3, 8.232, 8.207], [-7.7, 8.232, 8.207], [-2.2, 3.859, 8.207], [-6.6, 3.859, 8.207], [-4.4, 4.54, 8.384], [0.0, 4.54, 8.384], [-1.1, 0.167, 8.384], [-5.5, 0.167, 8.384], [-1.1, 5.255, 9.737], [-5.501, 5.254, 9.738], [-4.399, 0.885, 9.73], [0.003, 0.885, 9.739], [-2.199, 1.572, 9.902], [-6.599, 1.572, 9.908], [-3.294, 5.939, 9.898], [-7.697, 5.941, 9.902], [-1.096, 7.675, 10.337], [-5.501, 7.675, 10.33], [-4.393, 3.296, 10.33], [-8.796, 3.297, 10.328], [-2.204, 3.984, 10.545], [-6.604, 3.982, 10.548], [-3.29, 8.366, 10.517], [-7.689, 8.368, 10.53], [-3.306, 4.714, 11.919], [-7.704, 4.716, 11.923], [-2.191, 0.34, 11.891], [-6.583, 0.343, 11.908], [-4.4, 1.026, 11.989], [-8.807, 1.022, 12.008], [-1.086, 5.413, 12.005], [-5.485, 5.414, 11.997], [-3.315, 7.141, 12.399], [-7.712, 7.141, 12.424], [-2.175, 2.786, 12.477], [-6.578, 2.792, 12.498], [-4.386, 3.434, 12.552], [-8.785, 3.439, 12.538], [-1.113, 7.777, 12.607], [-5.505, 7.784, 12.599], [-2.596, 4.783, 14.524], [-4.72, 2.324, 14.661], [-9.147, 6.605, 14.766], [-7.057, 9.061, 14.483], [-4.733, 6.833, 14.798], [-6.813, 4.82, 14.561], [-2.482, 9.082, 14.443], [-9.066, 2.507, 14.69], [-4.568, 7.046, 17.804], [-6.756, 4.827, 17.713], [-2.352, 0.466, 17.745], [-8.97, 2.643, 17.785], [-2.413, 4.787, 17.644], [-4.571, 2.613, 17.667], [-8.986, 7.012, 17.704], [-6.812, 9.188, 17.655], [-3.043, 4.102, 20.56], [-5.243, 1.915, 20.56], [-9.643, 6.288, 20.56], [-7.443, 8.475, 20.56], [-5.793, 5.742, 20.56], [-7.993, 3.555, 20.56], [-3.593, 7.928, 20.56], [-10.193, 1.368, 20.56], [-4.143, 7.382, 23.494], [-6.343, 5.195, 23.494], [-1.943, 0.822, 23.494], [-8.543, 3.008, 23.494], [-2.493, 4.648, 23.494], [-4.693, 2.462, 23.494], [-9.093, 6.835, 23.494], [-6.893, 9.022, 23.494]]}, "work_of_adhesion_is_capped": "The calculated work to part is larger than the metal's own work of cohesion, so the work of adhesion is the latter. The work to part is the interface's, and a margin of under about 0.1 J/m² doesn't settle which would break first.", "run_times": ["search of a film's placings with PET-MAD (96 atoms): 71 s on 16 vCPUs (Intel Xeon).", "r²SCAN+rVV10 relaxation of a slab, 5 runs (32 to 96 atoms): 37 to 206 s each on 16 vCPUs (AMD EPYC, Intel Xeon)."]}